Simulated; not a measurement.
{"formula": "Na3AsS4", "space_group": "P-42_1c", "property": "effective masses", "method": {"name": "r²SCAN without spin–orbit coupling or phonons, as the bare bands' conductivity masses, averaged over each edge's carriers at 300 K", "program": "The DFT code and BoltzTraP2 26.3.1", "known_error": "In our tests against HSE06 with spin–orbit coupling, r²SCAN's mean masses were 8% off for the electrons of 12 semiconductors and 13% off for the holes of nine, which were mostly too light."}, "notes": ["A carrier's mass is the harmonic mean over directions.", "The distance to the next band is the least at one k-point, among the states within 0.1 eV of the edge.", "Spin–orbit coupling splits a degenerate valence top, and can make the holes' density-of-states mass lighter.", "The remaining notes are on the crystal's structure and ground state.", "The gap in r²SCAN is typically 20 to 30% too narrow, by our tests."], "values": {"electron_mass_mₑ": 0.66, "electron_masses_by_direction_mₑ": {"in the ab plane": 0.67, "along c": 0.64}, "electron_density_of_states_mass_mₑ": 0.64, "effective_density_of_conduction_states_at_300_K_per_cm3": 1.3e+19, "conduction_bottom_at": "Γ", "distance_to_the_next_conduction_band_eV": 0.89, "hole_mass_mₑ": 1.5, "hole_masses_by_direction_mₑ": {"in the ab plane": 1.6, "along c": 1.3}, "hole_density_of_states_mass_mₑ": 2.3, "effective_density_of_valence_states_at_300_K_per_cm3": 8.7e+19, "valence_top_at": "Γ", "distance_to_the_next_valence_band_eV": 0.0}, "structure": {"cell": {"a": 7.008, "c": 7.177}, "sites": [["Na", "2a", 0, 0, 0], ["Na", "4d", 0, 0.5, 0.0762], ["As", "2b", 0, 0, 0.5], ["S", "8e", 0.1608, 0.1983, 0.3269]], "relaxed_in": "r²SCAN", "starting_structure": "a calculated one from the Open Quantum Materials Database"}, "ground_state": {"method": "r²SCAN", "program": "dft", "energy_above_hull_meV_per_atom": 0, "magnetic_order": "none"}, "notes_on_the_results": {"notes": ["Two bands meet at the valence top, to within 5 meV."]}, "run_times": {"this_property": ["r²SCAN single point with band energies (16 atoms, 36 k-points, bands at 24 k-points): 31 s on 4 vCPUs (Intel Xeon).", "r²SCAN single point with band energies, 4 runs (16 atoms, 36 k-points): from 18 s (bands at 91 k-points) to 36 s (bands at 320 k-points) on 16 vCPUs (Intel Xeon), summing to 1.8 min.", "BoltzTraP2, band interpolation and Boltzmann transport (16 atoms, 4 bands, 186 irreducible k-points): 4 s on 4 vCPUs (AMD EPYC).", "Together these used 32 vCPU-minutes."]}}